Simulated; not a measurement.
{"formula": "Tl3MnHf2Se6", "space_group": "C2/m", "property": "magnetic ground state among collinear orders", "method": {"name": "r²SCAN+rVV10", "program": "dft", "known_error": "On metals of V to Ni other than oxides and halides in our tests, it told rightly whether a magnet has a net moment or is an antiferromagnet in 82 of 96, made strong magnets' net moments 14% too large on average, and gave moments to 13 of 22 that have no magnetic order. Its competing phases and elements may have used any of our builds. Put on one zero, their energies agreed within 0.13 meV per atom in nine of ten, but about one magnetic run in fifty ended in another state."}, "notes": ["The moments are spins alone, and a site's is that within a sphere whose radius is about 0.4 of its atom's shortest bond.", "The values with spin–orbit coupling rest on a further run, with no atom moved and the spins started along c. All the others leave it out.", "Moments that are too large can reverse the polarisation's sign, as they do in iron.", "In our tests, without rVV10, r²SCAN made most magnetic metals' net moments too large, a few by over half. A weak moment can be several times too large, and even a large one may not be real.", "Without a U, r²SCAN+rVV10 can turn an insulating sulfide or selenide with moments into a metal, as r²SCAN did GaV₄S₈ in our tests, though most such metals had no gap in HSE06 either."], "caution": "Some of these results are doubtful; see the notes after them.", "structure": {"cell": {"a": 6.571, "b": 11.376, "c": 8.519, "beta": 104.71}, "sites": [["Tl", "2a", 0, 0, 0], ["Tl", "4g", 0, 0.3326, 0], ["Mn", "2d", 0, 0.5, 0.5], ["Hf", "4h", 0, 0.1666, 0.5], ["Se", "4i", 0.2252, 0, 0.6862], ["Se", "8j", 0.2297, 0.3318, 0.6867]], "relaxed_in": "r²SCAN+rVV10", "starting_structure": "a calculated one from the Alexandria database"}, "values": {"magnetic_order": "ferromagnetic", "kind_of_order_is_decided_in_this_method": false, "net_moment_μB_per_formula_unit": 4.76, "magnetisation_T": 0.18, "site_moments_μB": {"Mn": 4.34}, "spin_polarisation_at_fermi_level_percent": -13, "with_spin_orbit": {"sizes_of_spin_moments_μB": {"Mn": 4.34}, "net_spin_moment_μB_per_formula_unit": 4.87}, "without_it_on_the_same_k_points": {"sizes_of_spin_moments_μB": {"Mn": 4.34}, "net_spin_moment_μB_per_formula_unit": 4.88}, "list_of_orders": [{"order": "spins opposed in none of the Mn–Mn pairs at 6.57 Å and all at 8.54 Å", "energy_meV_per_magnetic_atom": -3.0}, {"order": "spins opposed in 2/3 of the Mn–Mn pairs at 6.57 Å and none at 8.54 Å", "energy_meV_per_magnetic_atom": -2.7}, {"order": "spins opposed in 2/3 of the Mn–Mn pairs at 6.57 Å and all at 8.54 Å", "energy_meV_per_magnetic_atom": -2.4}, {"order": "parallel spins", "energy_meV_per_magnetic_atom": 0}]}, "ground_state": {"method": "r²SCAN+rVV10", "program": "dft", "energy_above_hull_meV_per_atom": 28}, "notes_on_the_results": {"notes": ["By their coarse meshes of k-points, the list's energies can be several meV off.", "The polarisation is averaged over about 0.1 eV, and is negative since it favours the minority spin.", "The magnetic order is undecided, since the lowest states are too close to rank with confidence. One of them has opposed spins and no net moment, and the values are for another.", "This is the lowest state found from six collinear starts. The list's distances and energies, per Mn, are from rougher runs with fewer k-points, on the structure relaxed from parallel spins. With the two compared states relaxed and with the full k-points, the best other state lies within 0.1 meV per Mn of it.", "The ground state's Fermi level lies about 0.5 eV above a gap of about 0.6 eV, with 1 electron between them for every 12 atoms."]}}